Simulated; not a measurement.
{"formula": "MgAg", "space_group": "Pm-3m", "property": "the elastic constants, and the bulk, shear and Young's moduli", "method": {"name": "small strains, starting from the crystal as relaxed in MS2", "program": "VASP 6.6.1", "run_in": "MS2", "as_run": ["VASP strained the relaxed crystal, in MS2."], "in_general": "The cell is strained slightly along each independent direction, its atoms are relaxed, and the elastic constants are read from the stresses, in the ground state's own method and magnetic order. The moduli are Hill's means for a dense polycrystal at 0 K. They say how a perfect crystal gives at first, and nothing of when it yields or breaks. Our DFT code, VASP or ABINIT gives the forces and stresses, and our own scripts fit the constants to them. Outside our DFT code they also relax the atoms, and they correct VASP's stress for its cutoff."}, "notes": ["VASP strained the relaxed crystal, in MS2."], "caution": "Some of these results are doubtful; see the notes after them.", "structure": {"cell": {"a": 3.289}, "sites": [["Mg", "1a", 0, 0, 0], ["Ag", "1b", 0.5, 0.5, 0.5]], "relaxed_in": "MS2", "starting_structure": "a measured one from the Crystallography Open Database"}, "values": {"bulk_modulus_in_GPa": 73, "shear_modulus_in_GPa": 32, "Young's_modulus_in_GPa": 84}, "notes_on_the_results": {"notes": ["Elastic constants in GPa (atoms relaxed under strains of about 2%): C₁₁ = 91.3, C₁₂ = 64.3, C₄₄ = 56.3.", "A polycrystal, by Hill's mean: bulk modulus 73.3 GPa, shear modulus 32.0 GPa, Young's modulus 83.7 GPa, Poisson's ratio 0.31. The crystal is so anisotropic that the mean is only a rough guide, since Reuss's and Voigt's bounds put the shear modulus between 24.8 and 39.2 GPa."]}, "run_times": {"this_calculation": ["The learned potential PET-OMat, finite-difference Hessian to precondition DFT's relaxation, 2 runs (2 atoms): 1 s each on 4 vCPUs (AMD EPYC).", "VASP, MS2 relaxation in a fixed cell for the elastic constants (2 atoms, 25×25×25 k-mesh, 1 step): 2.3 min on 32 vCPUs (Intel Xeon).", "VASP, MS2 relaxation in a fixed cell for the elastic constants (2 atoms, 25×25×25 k-mesh, 1 step): 2.9 min on 16 vCPUs (AMD EPYC).", "Together these used 2.0 vCPU-hours."]}}